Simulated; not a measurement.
{"formula": "Rh5Cu2GaB2", "space_group": "P4/mbm", "property": "optical response and colour of a metal", "method": {"name": "r²SCAN", "program": "dft", "known_error": "In our tests on 21 metals, its reflectance near 633 nm missed the measured one by 4 percentage points in the median, but by 19 to 28 in copper, TiN and AuAl₂, and in an earlier test by 38 in VN."}, "notes": ["The spectrum is that of independent particles, without local fields or spin–orbit coupling. The free electrons' damping isn't calculated, but taken as 0.1 eV. The transitions between bands are smeared by 0.1 eV, and their lifetimes, which would smooth peaks and dips, are left out.", "A reflectance is a flat surface's at normal incidence, and the colour is that of its mirror reflection in daylight. They and ε are means over polarisations. The film is free-standing and has that mean ε, and the sunlight is AM1.5G. The sphere is far smaller than the wavelength, and a value for a range is a mean over photon energy.", "r²SCAN puts the filled d bands of Cu too high, so any transitions from them begin too low, in a true metal by some tenths of an eV.", "The lowest plasmon is taken as the first energy at which ε₁ rises through zero with an ε₂ under 2, or under 5 if that zero is sharp. The strongest peak of energy loss can lie far higher. Over 8 eV ε₁ often grazes zero, so the plasmon can be many eV wide, and another zero could have counted. Its energy hasn't been tested against measurement."], "values": {"unscreened_plasma_energy_of_free_electrons_eV": 4.25, "least_unscreened_plasma_energy_over_polarisations_eV": 2.92, "polarisation_of_plasmon_and_onset": "along c", "lowest_plasmon_eV": 15.99, "interband_onset_eV": null, "reflectance_percent": {"450 nm": 50, "550 nm": 51, "633 nm": 51, "650 nm": 52}, "permittivity_at_633_nm": {"ε1": -0.8, "ε2": 16}, "interband_ε2": {"0.5 eV": 85, "0.75 eV": 58, "1 eV": 31, "1.25 eV": 19, "1.5 eV": 17, "2 eV": 16, "3 eV": 13, "5 eV": 7.5}, "plasmonic_quality_−ε1/ε2_at_633_nm": 0.05, "colour_CIELAB": {"L*": 77, "a*": 0, "b*": 1, "C*": 1}, "sunlight_absorbed_by_an_opaque_piece_percent": 39, "daylight_through_a_10_nm_film_percent": 27, "width_of_hyperbolic_range_eV": 0.0, "absorption_of_a_small_sphere_in_water_um2_per_um3": {"400 to 700 nm": 17, "700 to 1350 nm": 6.1}, "mean_interband_ε2_from_800_to_2500_nm": 38}, "structure": {"cell": {"a": 9.241, "c": 2.84}, "sites": [["Rh", "2c", 0, 0.5, 0.5], ["Rh", "8j", 0.071, 0.2137, 0.5], ["Cu", "4g", 0.1772, 0.6772, 0], ["Ga", "2a", 0, 0, 0], ["B", "4g", 0.3722, 0.8722, 0]], "relaxed_in": "r²SCAN", "starting_structure": "a calculated one from the Alexandria database"}, "ground_state": {"method": "r²SCAN", "program": "dft", "energy_above_hull_meV_per_atom": 48, "magnetic_order": "none"}, "notes_on_the_results": {"notes": ["The free electrons' plasma energy is 4.25 eV (2.9 across c and 6.1 along c). The plasmon is given for light polarised along c, where the crystal conducts best. That polarisation's ε₁ first rises through zero at 2.41 eV, but with an ε₂ of 12 that is too damped to count as a plasmon. The lowest zero that is sharp, or has little loss, is the plasmon at 15.99 eV.", "Up to 8 eV, the mean ε₂ of the transitions between bands has a local peak of 7.2 at 7.2 eV. For light polarised along c, the ε₂ of the transitions between bands is already over 1 at 0.3 eV, the lowest energy that is looked at, so no onset is given. A clear window, in which it stays under 1 just above the plasmon, is looked for only where the plasmon lies under 5 eV.", "At 633 nm, depending on the polarisation, it reflects 53% across c and 48% along c, a contrast of 5 points.", "The absorption of a small sphere of it in water has no strong, clear peak between 0.5 and 5 eV, but rises to 55 μm² per μm³ by 5 eV. The sphere's plasmon needs ε₁ near −3.5 and a small ε₂.", "From 3.62 eV to 4.64 eV, ε₁ is negative for one polarisation and positive for another, and that is the widest of several such stretches. But to count as hyperbolic it has to be larger in size than ε₂ in both, and no such range is 0.05 eV wide. Within that stretch it comes nearest at 4.40 eV, where ε is −0.76 + 7.4i across c and 1.9 + 7.8i along c."]}, "run_times": {"this_property": ["r²SCAN single point with independent-particle optics (20 atoms, 256 k-points, 274 bands, k·p interpolation between the k-points): 7.9 min on 4 vCPUs (Intel Xeon)."]}}